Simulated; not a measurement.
{"series": "insertion in a surface bond, as the crystal changes (reaction: GeCl₂(g) + H* → GeHCl₂*; face: (110); cover of the other sites: H)", "what_changes": "the crystal", "about": "These values are gathered from the members' own records, and the series may have further members that aren't given here. A pair of members is compared in the methods that have both. The methods disagree on it if two put it in opposite orders, each by more than any stated margin, and it's otherwise too close to tell if one is within that margin. Signs are counted likewise. A percentage is null where the mean size is within the margin. Agreement between methods doesn't show that they're right.", "quantities": [{"quantity": "the barrier from the lowest earlier minimum on the surface to the saddle, in eV", "methods_and_checks": ["Plane-wave PAW DFT on slabs in the DFT code, with no zero-point terms. A learned potential proposed the structures, r²SCAN+rVV10 converged them, and any other method is a single point on those. This sort of step hasn't been checked against measurements. Where 17 of our saddles' energies from the gas were set against experiments, mostly for small molecules on silicon and metals, r²SCAN+rVV10 was off by 0.38 eV on average (70% of their mean size), and too low in 16. On the same structures the error was 0.30 eV (55%) in rev-vdW-DF2, 0.28 eV (51%) in RPBE. RPBE has no dispersion term, so can put a state that dispersion binds, as it does a large adsorbed molecule, far too high. The methods' agreement is therefore also counted without it. A value “on a cluster” is a hybrid's on the slab, corrected to the named method on a cluster that is cut from it, and so isn't independent of that hybrid's."], "members": [{"member": "Ge, at a surface Ge atom", "r²SCAN+rVV10": 1.17, "CCSD(T) on a cluster": 1.26, "HSE06-D3(BJ)": 1.21, "rev-vdW-DF2": 1.22, "RPBE": 1.34, "ωB97M-V": 1.31}, {"member": "Si, at a surface Si atom", "r²SCAN+rVV10": 1.25, "CCSD(T) on a cluster": 1.37, "HSE06-D3(BJ)": 1.29, "rev-vdW-DF2": 1.36, "RPBE": 1.45, "ωB97M-V": 1.45}], "agreement": {"margin": 0.03, "all methods but CCSD(T) on a cluster and RPBE": {"on_each_member's_sign": {"agree": 2, "disagree": 0}, "on_each_pair's_order": {"agree": 1, "disagree": 0}}, "all methods": {"on_each_member's_sign": {"agree": 2, "disagree": 0}, "on_each_pair's_order": {"agree": 1, "disagree": 0}}, "HSE06-D3(BJ) against r²SCAN+rVV10": {"on_each_member's_sign": {"agree": 2, "disagree": 0}, "on_each_pair's_order": {"agree": 1, "disagree": 0}, "mean_difference": 0.04, "mean_absolute_difference_as_percent_of_the_mean_size": 3.3, "mean_absolute_difference_in_changes_between_members_as_percent_of_their_mean_size": 0.0}, "rev-vdW-DF2 against r²SCAN+rVV10": {"on_each_member's_sign": {"agree": 2, "disagree": 0}, "on_each_pair's_order": {"agree": 1, "disagree": 0}, "mean_difference": 0.08, "mean_absolute_difference_as_percent_of_the_mean_size": 6.6, "mean_absolute_difference_in_changes_between_members_as_percent_of_their_mean_size": 75.0}, "ωB97M-V against r²SCAN+rVV10": {"on_each_member's_sign": {"agree": 2, "disagree": 0}, "on_each_pair's_order": {"agree": 1, "disagree": 0}, "mean_difference": 0.17, "mean_absolute_difference_as_percent_of_the_mean_size": 14.0, "mean_absolute_difference_in_changes_between_members_as_percent_of_their_mean_size": 75.0}, "CCSD(T) on a cluster against r²SCAN+rVV10": {"on_each_member's_sign": {"agree": 2, "disagree": 0}, "on_each_pair's_order": {"agree": 1, "disagree": 0}, "mean_difference": 0.105, "mean_absolute_difference_as_percent_of_the_mean_size": 8.7, "mean_absolute_difference_in_changes_between_members_as_percent_of_their_mean_size": 37.5}, "RPBE against r²SCAN+rVV10": {"on_each_member's_sign": {"agree": 2, "disagree": 0}, "on_each_pair's_order": {"agree": 1, "disagree": 0}, "mean_difference": 0.185, "mean_absolute_difference_as_percent_of_the_mean_size": 15.3, "mean_absolute_difference_in_changes_between_members_as_percent_of_their_mean_size": 37.5}}}, {"quantity": "the largest rise on the whole way from the reactants to the products, any desorption included, in eV", "methods_and_checks": ["Plane-wave PAW DFT on slabs in the DFT code, with no zero-point terms. A learned potential proposed the structures, r²SCAN+rVV10 converged them, and any other method is a single point on those. This sort of step hasn't been checked against measurements. Where 17 of our saddles' energies from the gas were set against experiments, mostly for small molecules on silicon and metals, r²SCAN+rVV10 was off by 0.38 eV on average (70% of their mean size), and too low in 16. On the same structures the error was 0.30 eV (55%) in rev-vdW-DF2, 0.28 eV (51%) in RPBE. RPBE has no dispersion term, so can put a state that dispersion binds, as it does a large adsorbed molecule, far too high. The methods' agreement is therefore also counted without it. A value “on a cluster” is a hybrid's on the slab, corrected to the named method on a cluster that is cut from it, and so isn't independent of that hybrid's."], "members": [{"member": "Ge, at a surface Ge atom", "r²SCAN+rVV10": 1.17, "CCSD(T) on a cluster": 1.26, "HSE06-D3(BJ)": 1.21, "rev-vdW-DF2": 1.22, "RPBE": 1.34, "ωB97M-V": 1.31}, {"member": "Si, at a surface Si atom", "r²SCAN+rVV10": 1.25, "CCSD(T) on a cluster": 1.37, "HSE06-D3(BJ)": 1.29, "rev-vdW-DF2": 1.36, "RPBE": 1.54, "ωB97M-V": 1.45}], "agreement": {"margin": 0.03, "all methods but CCSD(T) on a cluster and RPBE": {"on_each_member's_sign": {"agree": 2, "disagree": 0}, "on_each_pair's_order": {"agree": 1, "disagree": 0}}, "all methods": {"on_each_member's_sign": {"agree": 2, "disagree": 0}, "on_each_pair's_order": {"agree": 1, "disagree": 0}}, "HSE06-D3(BJ) against r²SCAN+rVV10": {"on_each_member's_sign": {"agree": 2, "disagree": 0}, "on_each_pair's_order": {"agree": 1, "disagree": 0}, "mean_difference": 0.04, "mean_absolute_difference_as_percent_of_the_mean_size": 3.3, "mean_absolute_difference_in_changes_between_members_as_percent_of_their_mean_size": 0.0}, "rev-vdW-DF2 against r²SCAN+rVV10": {"on_each_member's_sign": {"agree": 2, "disagree": 0}, "on_each_pair's_order": {"agree": 1, "disagree": 0}, "mean_difference": 0.08, "mean_absolute_difference_as_percent_of_the_mean_size": 6.6, "mean_absolute_difference_in_changes_between_members_as_percent_of_their_mean_size": 75.0}, "ωB97M-V against r²SCAN+rVV10": {"on_each_member's_sign": {"agree": 2, "disagree": 0}, "on_each_pair's_order": {"agree": 1, "disagree": 0}, "mean_difference": 0.17, "mean_absolute_difference_as_percent_of_the_mean_size": 14.0, "mean_absolute_difference_in_changes_between_members_as_percent_of_their_mean_size": 75.0}, "CCSD(T) on a cluster against r²SCAN+rVV10": {"on_each_member's_sign": {"agree": 2, "disagree": 0}, "on_each_pair's_order": {"agree": 1, "disagree": 0}, "mean_difference": 0.105, "mean_absolute_difference_as_percent_of_the_mean_size": 8.7, "mean_absolute_difference_in_changes_between_members_as_percent_of_their_mean_size": 37.5}, "RPBE against r²SCAN+rVV10": {"on_each_member's_sign": {"agree": 2, "disagree": 0}, "on_each_pair's_order": {"agree": 1, "disagree": 0}, "mean_difference": 0.23, "mean_absolute_difference_as_percent_of_the_mean_size": 19.0, "mean_absolute_difference_in_changes_between_members_as_percent_of_their_mean_size": 150.0}}}, {"quantity": "the saddle's energy from the gas, in eV", "methods_and_checks": ["Plane-wave PAW DFT on slabs in the DFT code, with no zero-point terms. A learned potential proposed the structures, r²SCAN+rVV10 converged them, and any other method is a single point on those. This sort of step hasn't been checked against measurements. Where 17 of our saddles' energies from the gas were set against experiments, mostly for small molecules on silicon and metals, r²SCAN+rVV10 was off by 0.38 eV on average (70% of their mean size), and too low in 16. On the same structures the error was 0.30 eV (55%) in rev-vdW-DF2, 0.28 eV (51%) in RPBE. RPBE has no dispersion term, so can put a state that dispersion binds, as it does a large adsorbed molecule, far too high. The methods' agreement is therefore also counted without it. A value “on a cluster” is a hybrid's on the slab, corrected to the named method on a cluster that is cut from it, and so isn't independent of that hybrid's."], "members": [{"member": "Ge, at a surface Ge atom", "r²SCAN+rVV10": 0.55, "CCSD(T) on a cluster": 0.78, "HSE06-D3(BJ)": 0.47, "rev-vdW-DF2": 0.65, "RPBE": 1.34, "ωB97M-V": 0.83}, {"member": "Si, at a surface Si atom", "r²SCAN+rVV10": 0.73, "CCSD(T) on a cluster": 0.92, "HSE06-D3(BJ)": 0.62, "rev-vdW-DF2": 0.87, "RPBE": 1.54, "ωB97M-V": 0.99}], "agreement": {"margin": 0.03, "all methods but CCSD(T) on a cluster and RPBE": {"on_each_member's_sign": {"agree": 2, "disagree": 0}, "on_each_pair's_order": {"agree": 1, "disagree": 0}}, "all methods": {"on_each_member's_sign": {"agree": 2, "disagree": 0}, "on_each_pair's_order": {"agree": 1, "disagree": 0}}, "HSE06-D3(BJ) against r²SCAN+rVV10": {"on_each_member's_sign": {"agree": 2, "disagree": 0}, "on_each_pair's_order": {"agree": 1, "disagree": 0}, "mean_difference": -0.095, "mean_absolute_difference_as_percent_of_the_mean_size": 14.8, "mean_absolute_difference_in_changes_between_members_as_percent_of_their_mean_size": 16.7}, "rev-vdW-DF2 against r²SCAN+rVV10": {"on_each_member's_sign": {"agree": 2, "disagree": 0}, "on_each_pair's_order": {"agree": 1, "disagree": 0}, "mean_difference": 0.12, "mean_absolute_difference_as_percent_of_the_mean_size": 18.8, "mean_absolute_difference_in_changes_between_members_as_percent_of_their_mean_size": 22.2}, "ωB97M-V against r²SCAN+rVV10": {"on_each_member's_sign": {"agree": 2, "disagree": 0}, "on_each_pair's_order": {"agree": 1, "disagree": 0}, "mean_difference": 0.27, "mean_absolute_difference_as_percent_of_the_mean_size": 42.2, "mean_absolute_difference_in_changes_between_members_as_percent_of_their_mean_size": 11.1}, "CCSD(T) on a cluster against r²SCAN+rVV10": {"on_each_member's_sign": {"agree": 2, "disagree": 0}, "on_each_pair's_order": {"agree": 1, "disagree": 0}, "mean_difference": 0.21, "mean_absolute_difference_as_percent_of_the_mean_size": 32.8, "mean_absolute_difference_in_changes_between_members_as_percent_of_their_mean_size": 22.2}, "RPBE against r²SCAN+rVV10": {"on_each_member's_sign": {"agree": 2, "disagree": 0}, "on_each_pair's_order": {"agree": 1, "disagree": 0}, "mean_difference": 0.8, "mean_absolute_difference_as_percent_of_the_mean_size": 125.0, "mean_absolute_difference_in_changes_between_members_as_percent_of_their_mean_size": 11.1}}}, {"quantity": "the adsorption energy, in eV", "methods_and_checks": ["Plane-wave PAW DFT on slabs in the DFT code, with no zero-point terms. A learned potential proposed the structures, r²SCAN+rVV10 converged them, and any other method is a single point on those. This sort of step hasn't been checked against measurements. Where 17 of our saddles' energies from the gas were set against experiments, mostly for small molecules on silicon and metals, r²SCAN+rVV10 was off by 0.38 eV on average (70% of their mean size), and too low in 16. On the same structures the error was 0.30 eV (55%) in rev-vdW-DF2, 0.28 eV (51%) in RPBE. RPBE has no dispersion term, so can put a state that dispersion binds, as it does a large adsorbed molecule, far too high. The methods' agreement is therefore also counted without it. A value “on a cluster” is a hybrid's on the slab, corrected to the named method on a cluster that is cut from it, and so isn't independent of that hybrid's."], "members": [{"member": "Ge, at a surface Ge atom", "r²SCAN+rVV10": -0.62, "CCSD(T) on a cluster": -0.48, "HSE06-D3(BJ)": -0.74, "rev-vdW-DF2": -0.57, "RPBE": 0.0, "ωB97M-V": -0.48}, {"member": "Si, at a surface Si atom", "r²SCAN+rVV10": -0.52, "CCSD(T) on a cluster": -0.45, "HSE06-D3(BJ)": -0.66, "rev-vdW-DF2": -0.49, "RPBE": 0.09, "ωB97M-V": -0.46}], "agreement": {"margin": 0.03, "all methods but CCSD(T) on a cluster and RPBE": {"on_each_member's_sign": {"agree": 2, "disagree": 0}, "on_each_pair's_order": {"agree": 0, "disagree": 0, "too_close_to_tell": 1}}, "all methods": {"on_each_member's_sign": {"agree": 0, "disagree": 1, "too_close_to_tell": 1}, "on_each_pair's_order": {"agree": 0, "disagree": 0, "too_close_to_tell": 1}}, "HSE06-D3(BJ) against r²SCAN+rVV10": {"on_each_member's_sign": {"agree": 2, "disagree": 0}, "on_each_pair's_order": {"agree": 1, "disagree": 0}, "mean_difference": -0.13, "mean_absolute_difference_as_percent_of_the_mean_size": 22.8, "mean_absolute_difference_in_changes_between_members_as_percent_of_their_mean_size": 20.0}, "rev-vdW-DF2 against r²SCAN+rVV10": {"on_each_member's_sign": {"agree": 2, "disagree": 0}, "on_each_pair's_order": {"agree": 1, "disagree": 0}, "mean_difference": 0.04, "mean_absolute_difference_as_percent_of_the_mean_size": 7.0, "mean_absolute_difference_in_changes_between_members_as_percent_of_their_mean_size": 20.0}, "ωB97M-V against r²SCAN+rVV10": {"on_each_member's_sign": {"agree": 2, "disagree": 0}, "on_each_pair's_order": {"agree": 0, "disagree": 0, "too_close_to_tell": 1}, "mean_difference": 0.1, "mean_absolute_difference_as_percent_of_the_mean_size": 17.5, "mean_absolute_difference_in_changes_between_members_as_percent_of_their_mean_size": 80.0}, "CCSD(T) on a cluster against r²SCAN+rVV10": {"on_each_member's_sign": {"agree": 2, "disagree": 0}, "on_each_pair's_order": {"agree": 0, "disagree": 0, "too_close_to_tell": 1}, "mean_difference": 0.105, "mean_absolute_difference_as_percent_of_the_mean_size": 18.4, "mean_absolute_difference_in_changes_between_members_as_percent_of_their_mean_size": 70.0}, "RPBE against r²SCAN+rVV10": {"on_each_member's_sign": {"agree": 0, "disagree": 1, "too_close_to_tell": 1}, "on_each_pair's_order": {"agree": 1, "disagree": 0}, "mean_difference": 0.615, "mean_absolute_difference_as_percent_of_the_mean_size": 107.9, "mean_absolute_difference_in_changes_between_members_as_percent_of_their_mean_size": 10.0}}}, {"quantity": "the reaction energy, in eV", "methods_and_checks": ["Plane-wave PAW DFT on slabs in the DFT code, with no zero-point terms. A learned potential proposed the structures, r²SCAN+rVV10 converged them, and any other method is a single point on those. This sort of step hasn't been checked against measurements. Where 17 of our saddles' energies from the gas were set against experiments, mostly for small molecules on silicon and metals, r²SCAN+rVV10 was off by 0.38 eV on average (70% of their mean size), and too low in 16. On the same structures the error was 0.30 eV (55%) in rev-vdW-DF2, 0.28 eV (51%) in RPBE. RPBE has no dispersion term, so can put a state that dispersion binds, as it does a large adsorbed molecule, far too high. The methods' agreement is therefore also counted without it. A value “on a cluster” is a hybrid's on the slab, corrected to the named method on a cluster that is cut from it, and so isn't independent of that hybrid's."], "members": [{"member": "Ge, at a surface Ge atom", "r²SCAN+rVV10": -1.13, "CCSD(T) on a cluster": -1.09, "HSE06-D3(BJ)": -1.27, "rev-vdW-DF2": -0.8, "RPBE": -0.18, "ωB97M-V": -1.0}, {"member": "Si, at a surface Si atom", "r²SCAN+rVV10": -0.94, "CCSD(T) on a cluster": -0.91, "HSE06-D3(BJ)": -1.09, "rev-vdW-DF2": -0.62, "RPBE": 0.02, "ωB97M-V": -0.82}], "agreement": {"margin": 0.03, "all methods but CCSD(T) on a cluster and RPBE": {"on_each_member's_sign": {"agree": 2, "disagree": 0}, "on_each_pair's_order": {"agree": 1, "disagree": 0}}, "all methods": {"on_each_member's_sign": {"agree": 1, "disagree": 0, "too_close_to_tell": 1}, "on_each_pair's_order": {"agree": 1, "disagree": 0}}, "HSE06-D3(BJ) against r²SCAN+rVV10": {"on_each_member's_sign": {"agree": 2, "disagree": 0}, "on_each_pair's_order": {"agree": 1, "disagree": 0}, "mean_difference": -0.145, "mean_absolute_difference_as_percent_of_the_mean_size": 14.0, "mean_absolute_difference_in_changes_between_members_as_percent_of_their_mean_size": 5.3}, "rev-vdW-DF2 against r²SCAN+rVV10": {"on_each_member's_sign": {"agree": 2, "disagree": 0}, "on_each_pair's_order": {"agree": 1, "disagree": 0}, "mean_difference": 0.325, "mean_absolute_difference_as_percent_of_the_mean_size": 31.4, "mean_absolute_difference_in_changes_between_members_as_percent_of_their_mean_size": 5.3}, "ωB97M-V against r²SCAN+rVV10": {"on_each_member's_sign": {"agree": 2, "disagree": 0}, "on_each_pair's_order": {"agree": 1, "disagree": 0}, "mean_difference": 0.125, "mean_absolute_difference_as_percent_of_the_mean_size": 12.1, "mean_absolute_difference_in_changes_between_members_as_percent_of_their_mean_size": 5.3}, "CCSD(T) on a cluster against r²SCAN+rVV10": {"on_each_member's_sign": {"agree": 2, "disagree": 0}, "on_each_pair's_order": {"agree": 1, "disagree": 0}, "mean_difference": 0.035, "mean_absolute_difference_as_percent_of_the_mean_size": 3.4, "mean_absolute_difference_in_changes_between_members_as_percent_of_their_mean_size": 5.3}, "RPBE against r²SCAN+rVV10": {"on_each_member's_sign": {"agree": 1, "disagree": 0, "too_close_to_tell": 1}, "on_each_pair's_order": {"agree": 1, "disagree": 0}, "mean_difference": 0.955, "mean_absolute_difference_as_percent_of_the_mean_size": 92.3, "mean_absolute_difference_in_changes_between_members_as_percent_of_their_mean_size": 5.3}}}]}